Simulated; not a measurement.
{"formula": "MoO(P2O7)", "space_group": "P2_1/c", "property": "electric field gradients and quadrupole couplings", "method": {"name": "r²SCAN", "program": "dft", "known_error": "In our tests on 74 crystals, 83 quadrupole couplings of various elements lay typically 10% from the measured ones, and within 25% four times in five, though small ones can be far off."}, "notes": ["The gradients are for atoms at rest. Vzz is the tensor's principal value of largest size. A coupling is the size of eQVzz/h, for the isotope's tabulated quadrupole moment Q (Stone, IAEA, INDC(NDS)-0833, 2021). A site's number counts its element's sites in the structure's order.", "The remaining notes are on the crystal's structure and ground state.", "The gap in r²SCAN is typically 20 to 30% too narrow, by our tests."], "values": {"sites": {"Mo": {"Vzz_1e21_V_per_m2": -6.72, "asymmetry": 0.35, "isotope": "95Mo", "quadrupole_coupling_size_MHz": 3.57, "highest_NQR_line_MHz": 1.05}, "P1": {"Vzz_1e21_V_per_m2": -4.0, "asymmetry": 0.55}, "P2": {"Vzz_1e21_V_per_m2": -7.33, "asymmetry": 0.34}, "O1": {"Vzz_1e21_V_per_m2": -6.33, "asymmetry": 0.11, "Vzz_axis": "towards a neighbouring Mo", "isotope": "17O", "quadrupole_coupling_size_MHz": 3.92, "highest_NQR_line_MHz": 1.17}, "O2": {"Vzz_1e21_V_per_m2": 9.47, "asymmetry": 0.25, "Vzz_axis": "towards a neighbouring P", "isotope": "17O", "quadrupole_coupling_size_MHz": 5.86, "highest_NQR_line_MHz": 1.74}, "O3": {"Vzz_1e21_V_per_m2": 9.95, "asymmetry": 0.08, "Vzz_axis": "at 12° to its shortest bond (to P)", "isotope": "17O", "quadrupole_coupling_size_MHz": 6.16, "highest_NQR_line_MHz": 1.84}, "O4": {"Vzz_1e21_V_per_m2": 9.16, "asymmetry": 0.31, "Vzz_axis": "at 13° to its shortest bond (to P)", "isotope": "17O", "quadrupole_coupling_size_MHz": 5.67, "highest_NQR_line_MHz": 1.67}, "O5": {"Vzz_1e21_V_per_m2": 6.59, "asymmetry": 0.15, "Vzz_axis": "towards a neighbouring P", "isotope": "17O", "quadrupole_coupling_size_MHz": 4.08, "highest_NQR_line_MHz": 1.22}, "O6": {"Vzz_1e21_V_per_m2": 10.6, "asymmetry": 0.27, "Vzz_axis": "towards a neighbouring P", "isotope": "17O", "quadrupole_coupling_size_MHz": 6.54, "highest_NQR_line_MHz": 1.93}, "O7": {"Vzz_1e21_V_per_m2": 13.4, "asymmetry": 0.34, "Vzz_axis": "at 23° to its shortest bond (to P)", "isotope": "17O", "quadrupole_coupling_size_MHz": 8.29, "highest_NQR_line_MHz": 2.43}, "O8": {"Vzz_1e21_V_per_m2": 10.7, "asymmetry": 0.21, "Vzz_axis": "towards a neighbouring P", "isotope": "17O", "quadrupole_coupling_size_MHz": 6.63, "highest_NQR_line_MHz": 1.97}}}, "structure": {"cell": {"a": 4.84, "b": 12.853, "c": 10.963, "beta": 110.41}, "sites": [["Mo", "4e", 0.0961, 0.0639, 0.2827], ["P", "4e", 0.3187, 0.0945, 0.6173], ["P", "4e", 0.3879, 0.7401, 0.2046], ["O", "4e", 0.1071, 0.0458, 0.1355], ["O", "4e", 0.1068, 0.0968, 0.4811], ["O", "4e", 0.1968, 0.0394, 0.7135], ["O", "4e", 0.1998, 0.6691, 0.2625], ["O", "4e", 0.2245, 0.682, 0.6111], ["O", "4e", 0.4157, 0.1638, 0.3392], ["O", "4e", 0.3782, 0.2112, 0.6642], ["O", "4e", 0.3843, 0.5454, 0.87]], "relaxed_in": "r²SCAN", "starting_structure": "a calculated one from the Materials Project"}, "ground_state": {"method": "r²SCAN", "program": "dft", "energy_above_hull_meV_per_atom": 23, "magnetic_order": "none"}, "notes_on_the_results": {"notes": ["By Löwdin's projections, O6's p orbital along the axis of Vzz holds 1.51 electrons, and the two across it 1.75 each on average; O7's p orbital along the axis of Vzz holds 1.47 electrons, and the two across it 1.80 each on average; O8's p orbital along the axis of Vzz holds 1.52 electrons, and the two across it 1.76 each on average. These counts move charge from anions to cations, so they compare only between sites with like neighbours, and to about 0.03 electron. In our tests such counts followed large changes of a gradient, but not always those of about 10%.", "The remaining notes are on the crystal's structure and ground state.", "The crystal lies 23 meV per atom above another structure of this formula, one from the Materials Project in space group P2_12_12."]}, "run_times": {"this_property": ["r²SCAN single point with electric field gradients (44 atoms, 64 k-points): 14 s on 16 vCPUs (AMD EPYC).", "r²SCAN single point (44 atoms, 64 k-points): 63 s on 16 vCPUs (Intel Xeon).", "Together these used 21 vCPU-minutes."]}}